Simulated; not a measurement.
{"formula": "Fe2ScSnO6", "space_group": "P1", "property": "magnetic ground state among collinear orders", "method": {"name": "r²SCAN+U (U = 2.5 eV on Fe)", "program": "dft", "known_error": "On oxides and halides with a U in our tests, it told rightly whether a magnet has a net moment or is an antiferromagnet in 158 of 184, missed measured ordered moments by 0.3 μB on average, and gave an order to 10 of 11 that really have none. Its competing phases and elements may have used one too. Put on one zero, their energies agreed within 0.13 meV per atom in nine of ten, but about one magnetic run in fifty ended in another state."}, "notes": ["The moments are spins alone, and a site's is that within a sphere whose radius is about 0.4 of its atom's shortest bond.", "A label such as Fe1 counts that element's sites, in the structure's order.", "The values with spin–orbit coupling rest on a further run, with no atom moved and the spins started along c. All the others leave it out.", "In our tests on oxides, the gap in r²SCAN with a U missed measured ones by 0.5 eV on average, and was about as often too wide as too narrow."], "caution": "Some of these results are doubtful; see the notes after them.", "structure": {"cell": {"a": 5.236, "b": 5.253, "c": 5.597, "alpha": 117.18, "beta": 90.78, "gamma": 119.86}, "sites": [["Fe", "1a", 0, 0, 0], ["Fe", "1a", 0.4889, 0.9829, 0.4843], ["Sc", "1a", 0.2787, 0.5619, 0.8598], ["Sn", "1a", 0.7847, 0.5761, 0.3728], ["O", "1a", 0.0842, 0.4936, 0.1807], ["O", "1a", 0.1957, 0.0732, 0.6611], ["O", "1a", 0.3928, 0.0835, 0.1739], ["O", "1a", 0.5892, 0.7855, 0.6717], ["O", "1a", 0.675, 0.7722, 0.1816], ["O", "1a", 0.8696, 0.4536, 0.6613]], "relaxed_in": "r²SCAN+U (U = 2.5 eV on Fe)", "starting_structure": "a calculated one from the Alexandria database"}, "values": {"magnetic_order": "ferrimagnetic", "kind_of_order_is_decided_in_this_method": true, "net_moment_μB_per_formula_unit": 1.0, "magnetisation_T": 0.1, "site_moments_μB": {"Fe1": -3.36, "Fe2": 3.94, "O1": 0.05, "O2": 0.09, "O4": 0.08, "O5": 0.06, "O6": 0.09}, "with_spin_orbit": {"sizes_of_spin_moments_μB": {"Fe": {"from": 3.36, "to": 3.93}}, "net_spin_moment_μB_per_formula_unit": 1.0}, "without_it_on_the_same_k_points": {"sizes_of_spin_moments_μB": {"Fe": {"from": 3.36, "to": 3.94}}, "net_spin_moment_μB_per_formula_unit": 1.0}, "list_of_orders": [{"order": "the ground state's order (spins opposed in all of the Fe1–Fe2 pairs at 3.75 Å, all at 3.79 Å, all at 3.81 Å, all at 3.88 Å, all at 3.91 Å and all at 3.96 Å)", "energy_meV_per_magnetic_atom": -68}, {"order": "spins opposed in all of the Fe1–Fe2 pairs at 3.75 Å, all at 3.79 Å, none at 3.81 Å, all at 3.88 Å, none at 3.91 Å and all at 3.96 Å", "energy_meV_per_magnetic_atom": -52}, {"order": "spins opposed in all of the Fe1–Fe2 pairs at 3.75 Å, none at 3.79 Å, all at 3.81 Å, all at 3.88 Å, all at 3.91 Å and none at 3.96 Å", "energy_meV_per_magnetic_atom": -47}, {"order": "spins opposed in none of the Fe1–Fe2 pairs at 3.75 Å, all at 3.79 Å, none at 3.81 Å, all at 3.88 Å, all at 3.91 Å and none at 3.96 Å", "energy_meV_per_magnetic_atom": -41}, {"order": "parallel spins", "energy_meV_per_magnetic_atom": 0}]}, "ground_state": {"method": "r²SCAN+U", "program": "dft", "energy_above_hull_meV_per_atom": 30}, "notes_on_the_results": {"notes": ["By their coarse meshes of k-points, the list's energies can be several meV off.", "The lowest calculated mixture of competing phases rests on the fitted energy of Fe, with which that metal's compounds are usually off by 0.1 eV for each of its atoms, and seldom by over 0.3. Alloys and other metal-rich compounds of Fe are left out in r²SCAN+U, and one of them might lower the mixture.", "Spins are opposed in all of the Fe1–Fe2 pairs at 3.76 Å and in all at 3.80 Å.", "This is the lowest state found from 17 collinear starts. The list's distances and energies, per Fe, are from rougher runs with fewer k-points, on the structure relaxed from parallel spins. With the two compared states relaxed and with the full k-points, this state lies 72 meV per Fe below parallel spins. The list leaves out further states, from −39 up.", "The electrons with a U may settle in several states, and this is the lowest that a search found in this cell."]}}